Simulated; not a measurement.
{"formula": "RbLaCdCl6", "space_group": "P-31c", "property": "effective masses", "method": {"name": "r²SCAN+rVV10 without spin–orbit coupling or phonons, as the bare bands' conductivity masses, averaged over each edge's carriers at 300 K", "program": "The DFT code and BoltzTraP2 26.3.1", "known_error": "We have no test on bands as narrow as its holes', whose masses depend strongly on the functional, and whose real carriers often hop as small polarons, while in our tests the electrons' masses of 12 semiconductors were 8% off HSE06's."}, "notes": ["A carrier's mass is the harmonic mean over directions.", "The distance to the next band is the least at one k-point, among the states within 0.1 eV of the edge.", "Spin–orbit coupling splits a degenerate valence top, and can make the holes' density-of-states mass lighter.", "The remaining notes are on the crystal's structure and ground state.", "The gap of a halide in r²SCAN+rVV10 is typically 25 to 35% too narrow, by our tests."], "structure": {"cell": {"a": 7.09, "c": 13.617}, "sites": [["Rb", "2b", 0, 0, 0], ["La", "2c", "1/3", "2/3", 0.25], ["Cd", "2d", "2/3", "1/3", 0.25], ["Cl", "12i", 0.0171, 0.3823, 0.6364]], "relaxed_in": "r²SCAN+rVV10", "starting_structure": "a calculated one from the Alexandria database"}, "values": {"electron_mass_mₑ": 1.6, "electron_masses_by_direction_mₑ": {"in the ab plane": 1.2, "along c": 5.5}, "electron_density_of_states_mass_mₑ": 1.6, "effective_density_of_conduction_states_at_300_K_per_cm3": 4.9e+19, "conduction_bottom_at": "Γ", "distance_to_the_next_conduction_band_eV": 0.0, "hole_mass_mₑ": 19, "hole_masses_by_direction_mₑ": {"in the ab plane": 17, "along c": 25}, "hole_density_of_states_mass_mₑ": 19, "effective_density_of_valence_states_at_300_K_per_cm3": 2.1e+21, "valence_top_at": "Γ", "distance_to_the_next_valence_band_eV": 0.0}, "ground_state": {"method": "r²SCAN+rVV10", "program": "dft", "energy_above_hull_meV_per_atom": 87, "magnetic_order": "none"}, "notes_on_the_results": {"notes": ["Two bands meet at the valence top, to within 5 meV."]}, "run_times": {"this_property": ["r²SCAN+rVV10 single point with band energies, 5 runs (18 atoms, 32 k-points): from 5 s (bands at 17 k-points) to 48 s (bands at 320 k-points) on 16 vCPUs, summing to 1.9 min.", "BoltzTraP2, band interpolation and Boltzmann transport (18 atoms, 31 bands, 118 irreducible k-points): 7 s on 4 vCPUs (AMD EPYC).", "Together these used 32 vCPU-minutes."]}}